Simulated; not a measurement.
{"property": "adsorption energy", "adsorbate": "CF2", "adsorbate_name": "difluorocarbene", "adsorbate_formula": "CF2", "surface": "bare amorphous Al₂O₃", "series": ["Adsorption of CF2 on bare Al₂O₃, changing its form and face", "Adsorption of CF2 on amorphous Al₂O₃, changing how the surface is ended"], "definition": "The energy of the slab with one adsorbate, less those of the relaxed clean slab and the free adsorbate, so that a negative one means binding. It has no zero-point, thermal or spin–orbit term.", "method": "Plane-wave PAW DFT, with a dipole correction and Gaussian smearing of 0.01 eV, extrapolated to none. r²SCAN+rVV10 relaxed the slabs at a cutoff of 570 eV with the Γ point. rev-vdW-DF2, RPBE-D3, HSE06-D3 and ωB97M-V are self-consistent single points on those structures, at 510 eV (570 for ωB97M-V). D3 is the dftd3 library's, with zero damping for RPBE and Becke–Johnson damping for HSE06. The free adsorbate is in a box, at Γ. The DFT code's cutoffs are the middle of a smooth edge, and its single points have its search for lower electronic states. The slab's runs have no spin, and that with the adsorbate was tested for a magnetic state.", "slab": "The slab was cut from a glass that the learned potential PET-MAD-S 1.6 quenched from the melt, and that r²SCAN+rVV10 relaxed to zero stress. Its lower part is held, and carries three split water molecules. That potential placed the water, and annealed the slab, and r²SCAN+rVV10 then chose among several forms. Its cell has 36 Al, 57 O and 6 H, and one adsorbate on one side, which is 0.90 per nm².", "search": "The learned potential PET-MAD with D3 proposed poses from 80 starts and 24 further moves, and a second search proposed other sites for a product. DFT took a few steps in 13 trials, and went on to relax 4. The search was for the whole molecule, and didn't look for its reactions, whose products may lie much lower. Starts were put in contact, so a barrier may lie between the gas and a structure here.", "known_errors": "Against 25 measured energies of small molecules on bare MgO, TiO₂ and ZnO, r²SCAN+rVV10 passed our check. It missed them by 0.12 eV on average (20% of their mean), always binding too strongly, and changes between like cases by 0.08 eV (23%). The other methods' errors in the energies were 9% in rev-vdW-DF2, 17% in RPBE-D3, 24% in HSE06-D3 and 19% in ωB97M-V. None of those adsorbates had F, so this case counts as unchecked. In 76 adsorptions of molecules on silicon and, less often, its oxide and nitride, mostly weak ones, the mean differences from our values corrected to CCSD(T) were 8% (0.05 eV) for r²SCAN+rVV10, 10% for rev-vdW-DF2, 12% for ωB97M-V, 15% for RPBE-D3 and 17% for HSE06-D3. In 70 random cases, two searches that were at least as thorough as this one differed by over 0.05 eV in five (by up to 1.2 eV, or about 50%), and in a sixth only one of them found a minimum with the molecule whole. So a lower structure is missed in a few per cent or more. In 25 cases, 1.3 to 2 times the area moved the energy by 0.02 eV on average (1%), and 0.19 at most. In 27 cases on nine crystalline faces, a slab half as thick again moved it by 0.01 eV on average (1%) and 0.08 at most, but on rutile TiO₂(110) the thickness moved it by up to 0.3 eV (12%). ", "notes": ["This is one patch of 1.1 nm² of one glass, whose sites differ from each other and from other patches'."], "adsorption_energy_eV": {"r²SCAN+rVV10": -1.7, "rev-vdW-DF2": -1.55, "RPBE-D3": -1.35, "HSE06-D3": -1.71, "ωB97M-V": -1.46}, "agreement": "The 5 functionals agree on the sign. They span 0.36 eV, or 21% of r²SCAN+rVV10's value.", "lower_product_from_another_start": {"about": "So in r²SCAN+rVV10 the whole adsorbate is at best metastable. The barrier to this wasn't calculated and may be high, and other products may lie lower.", "binding": "It is split into CF (bonded to the surface's Al and O) and F (bonded to the surface's Al). Within the adsorbate 1 C–F bond opened. Within the slab 1 Al–O bond opened.", "energy_from_the_same_zero_eV": {"r²SCAN+rVV10": -3.58, "rev-vdW-DF2": -3.38, "RPBE-D3": -3.26, "HSE06-D3": -3.57, "ωB97M-V": -3.36}}, "in_r²SCAN+rVV10": {"geometry": {"about": "A bond here is a distance within 0.4 Å of the sum of two covalent radii, or 0.3 Å with H.", "binding": "Its C is bonded to 1 Al and 1 O of the surface.", "bonds_to_the_surface": {"adsorbate C (which had bonds to 2 F) to surface Al (which had bonds to 3 O)": {"ang": [1.94], "bond_index_ICOBI": [0.66]}, "adsorbate C (which had bonds to 2 F) to surface O (which had bonds to 2 Al)": {"ang": [1.48], "bond_index_ICOBI": [0.89]}}, "height_of_its_lowest_C_over_the_outermost_O_ang": 1.32, "its_most_changed_bonds_free_and_adsorbed_ang": {"C–F": [[1.305, 1.352], [1.305, 1.351]]}, "angles_free_and_adsorbed_deg": {"at its bonded C": [[104.5], [105.6]]}, "largest_move_in_the_slab_but_for_H_ang": {"Al": 0.4}, "shortest_distance_to_its_periodic_images_ang": 8.57}, "parts_of_the_energy_eV": {"straining_the_slab": 0.88, "straining_the_adsorbate": 0.1, "joining_the_two_in_those_shapes": -2.68}, "rVV10's_term_within_the_whole_eV": -0.12, "bader_charges_e": {"net_on_the_adsorbate's_atoms": -0.29, "at_its_closest_bonds_before_and_after": {"surface Al (which had bonds to 3 O)": [2.54, 2.52], "adsorbate C (which had bonds to 2 F)": [1.37, 1.08], "surface O (which had bonds to 2 Al)": [-1.68, -1.39]}}, "dipole_of_the_free_adsorbate_debye": 0.68, "shift_of_the_vacuum_level_on_adsorption_eV": 0.42, "vibrations": {"about": "Harmonic and unscaled. The slab is fixed but for atoms bonded to the adsorbate (unless 6.5 or more times as heavy as their partner), so some modes are partly the slab's. The zero-point change is with all of it fixed. The adsorbed list has only modes with over 12% of their kinetic energy on the adsorbate. Modes against the surface are rough, and those under 100 cm⁻¹ aren't listed.", "free_per_cm": [1214, 1086, 669], "adsorbed_per_cm": [1211, 1050, 873, 716, 571, 510, 506, 388, 278, 235, 190, 134, 107], "change_of_zero_point_energy_on_adsorption_eV": 0.1}, "structure": {"about": "In Å, from the slab's nearest atom, with z along the outward normal.", "cell_ang": [[10.363, 0.0, 0.0], [-0.074, 10.699, 0.0], [0.0, 0.0, 27.0]], "adsorbate": ["C 0.65 -0.19 1.32", "F 0.19 0.78 2.13", "F 0.21 -1.35 1.85"], "nearest_atoms_of_the_slab": ["O 0.00 0.00 0.00", "Al 1.83 0.11 -0.19", "O -0.02 -2.54 -0.73", "Al -1.06 -1.12 -1.04", "O 2.36 -1.21 -1.26", "O 2.83 1.38 -0.65", "O -2.26 0.28 -1.27", "Al 1.19 -2.13 -2.23", "O -0.17 -0.92 -2.61", "Al 0.04 -4.16 -1.26"]}}, "orbital_levels_from_the_vacuum_eV": {"about": "A thin slab's edges differ from a thick crystal's, and may be those of either face. An empty level within 1.2 eV of the vacuum is left out.", "r²SCAN+rVV10": {"clean_slab_over_the_whole_zone": {"highest_filled": -7.2, "lowest_empty": -2.87}, "free_adsorbate": {"highest_filled": -7.59, "lowest_empty": -3.33}, "with_the_adsorbate_on_the_mesh": {"highest_filled": -6.93, "lowest_empty": -3.28, "shares_of_those_on_the_adsorbate": [0.6, 0.01]}}, "HSE06": {"clean_slab_over_the_whole_zone": {"highest_filled": -8.03, "lowest_empty": -2.64}, "free_adsorbate": {"highest_filled": -8.5, "lowest_empty": -2.8}, "with_the_adsorbate_on_the_mesh": {"highest_filled": -7.68, "lowest_empty": -3.06, "shares_of_those_on_the_adsorbate": [0.6, 0.01]}}}, "runs_below": "They are those on the slab with its adsorbate, and any that ran out of memory. The references' had like inputs, and are left out with their warnings. The first steps were stopped after six on purpose, which the DFT code can call a failure.", "run_times": ["search for poses with the learned potential PET-MAD-S 1.6.0 and D3 (102 atoms): 895 s on 16 vCPUs (AMD EPYC).", "r²SCAN+rVV10 first steps from several poses in the DFT code, 4 runs (102 atoms): 92 to 188 s each on 8 vCPUs (AMD EPYC).", "r²SCAN+rVV10 relaxation, 4 runs (102 atoms): 57 to 88 s each on 8 vCPUs (AMD EPYC, Intel Xeon).", "relaxations with a learned potential, and not DFT (102 atoms): 55 s on one shared H100.", "r²SCAN+rVV10 forces at displaced structures, for vibrations, in the DFT code (102 atoms): 1,094 s on 8 vCPUs (Intel Xeon).", "r²SCAN+rVV10 single point, 2 runs (102 atoms): 76 to 113 s each on 8 vCPUs (AMD EPYC).", "rev-vdW-DF2 and RPBE single points, 2 runs (102 atoms): 30 to 31 s each on 8 vCPUs (AMD EPYC, Intel Xeon).", "HSE06 single point, 2 runs (102 atoms): 134 to 179 s each on 8 vCPUs (AMD EPYC).", "ωB97M-V single point, 2 runs (102 atoms): 516 to 1,292 s each on 8 vCPUs (AMD EPYC, Intel Xeon)."]}